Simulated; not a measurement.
{"formula": "BaMgF4", "space_group": "Cmc2_1", "property": "point defect", "of": {"defect": "O on F's site", "site": ["F", "4a", 0, 0.4753, 0.3462]}, "method": {"name": "HSE06 supercell at one k-point, with the atoms held where r²SCAN left them after a search in PBEsol, and corrected for its size", "program": "VASP 6.6.1, with our DFT code for the band gap and the permittivities, and pydefect 0.10.1 for the correction", "known_error": "Only two deep acceptors' levels were checked, which were 0.06 and 0.13 eV deeper than measured."}, "notes": ["Only the nearest neighbours are listed, so longer bonds may be left out.", "The remaining notes are on the crystal's structure and ground state.", "The gap of a halide in r²SCAN is typically 25 to 35% too narrow, by our tests."], "caution": "Some of these results are doubtful; see the notes after them.", "values": {"host_band_gap_eV": 9.31, "stable_charges": [2, 1, 0, -1], "transition_levels": [{"charges": "+2/+1", "above_valence_band_eV": 0.32, "below_conduction_band_eV": 9.0}, {"charges": "+1/0", "above_valence_band_eV": 2.01, "below_conduction_band_eV": 7.31}, {"charges": "0/-1", "above_valence_band_eV": 4.37, "below_conduction_band_eV": 4.94}]}, "structure": {"cell": {"a": 4.124, "b": 14.477, "c": 5.819}, "sites": [["Ba", "4a", 0, 0.148, 0], ["Mg", "4a", 0, 0.4141, 0.0366], ["F", "4a", 0, 0.079, 0.5453], ["F", "4a", 0, 0.3039, 0.2337], ["F", "4a", 0, 0.333, 0.772], ["F", "4a", 0, 0.4753, 0.3462]], "relaxed_in": "r²SCAN", "starting_structure": "a measured one from the Crystallography Open Database"}, "ground_state": {"method": "r²SCAN", "program": "our DFT code", "energy_above_hull_meV_per_atom": 4, "magnetic_order": "none"}, "notes_on_the_results": {"notes": ["Charges from +3 to −1 were calculated, in a supercell of 48 atoms whose images lie 9.5 Å apart. There, at one mean-value k-point, away from Γ, VASP relaxed 17 defect structures with PBEsol, and then, with r²SCAN, the best at each charge that the defect held. A relaxation stops, often at its first step in the second functional, once it is predicted to gain under 4 meV more in the first or 8 meV in the second, and that gain is counted. One that runs out of steps may have up to 50 meV left. The size correction (after Kumagai and Oba) uses a static permittivity of 8.0 to 15.4 by axis. Of three sites it is on the one that is lowest at a charge of −1, by 0.05 and 0.22 eV in PBEsol. Its other charges were started only there, and on another site its levels may differ. Of the four sites that F has, only three were calculated.", "VASP then ran HSE06 on four of the defect's structures and on the perfect cell, with the atoms held. Those are the states that were stable in r²SCAN or might become so, and the hybrid hasn't tested any other charge. The valence-band top is the perfect cell's highest level, moved by r²SCAN's step from its k-point to the true top, and the gap of 9.3 eV is HSE06's by our DFT code.", "As the Fermi level rises through the gap, the defect's charge goes from +2 to +1, then 0, then −1. (+2/+1) lies 0.32 eV above the valence-band top and 9.00 eV below the conduction-band bottom. (+1/0) lies 2.01 eV above the valence-band top and 7.31 eV below the conduction-band bottom. (0/−1) lies 4.37 eV above the valence-band top and 4.94 eV below the conduction-band bottom.", "Counting from the valence-band top, the study from r²SCAN's energies, in the same gap, has (+2/+1) at 0.78 eV; (+1/0) at 1.91 eV; (0/−1) at 4.32 eV.", "At a charge of −1, it has 2 Mg at 1.90 to 1.94 Å and 2 Ba at 2.68 Å, where F had 2 Mg at 1.95 to 2.01 Å and 2 Ba at 2.87 Å. At a charge of 0, with one unpaired electron and 92% of the atoms' spin on one O, it has 2 Mg at 1.99 to 2.04 Å and 2 Ba at 2.98 Å, where F had 2 Mg at 1.95 to 2.01 Å and 2 Ba at 2.87 Å. At a charge of +1, it has 1 F at 1.53 Å and 2 Mg at 2.05 Å, where F had 2 Mg at 1.95 to 2.01 Å and 2 Ba at 2.87 Å (of which 2 Ba are now 3.09 to 3.14 Å away), and one F atom has moved 1.1 Å towards the defect's site. At a charge of +2, with one unpaired electron and 66% of the atoms' spin on one O, it has 1 F at 1.45 Å and 2 Mg at 2.11 to 2.14 Å, where F had 2 Mg at 1.95 to 2.01 Å and 2 Ba at 2.87 Å (of which 2 Ba are now 3.25 to 3.34 Å away), and lies 0.4 Å off the site, and one F atom has moved 1.1 Å towards the defect's site.", "At a charge of +2, HSE06 leaves a force of 1.6 eV/Å, net of any in the perfect cell, on an atom, so that state might gain up to some tenths of an eV by relaxing.", "At a charge of +3 at least one starting structure didn't settle, or rearranged the whole cell, and is left out.", "In the study in r²SCAN, the last hole at a charge of +2 and +1 is bound hardly more deeply, if at all, than one that traps itself in the perfect crystal, which gains 1.96 eV with its self-interaction avoided. So it may belong or pass to the host, and those charges may not be stable. HSE06 often makes so wide a gap too narrow, by a few tenths of an eV or, in the widest, by over 2 eV, so levels may lie further from one edge or both than is given, and one just inside the true gap may be missed."]}, "run_times": {"this_property": ["Our DFT code, r²SCAN single point (12 atoms, 48 k-points): 9 s on 4 vCPUs (AMD EPYC).", "Our DFT code, HSE06 single point with band energies (12 atoms, 36 k-points, bands at 3 k-points): 46 s on 16 vCPUs (AMD EPYC).", "Our DFT code, r²SCAN single point with band energies (12 atoms, 135 k-points, bands at 4 k-points): 18 s on 4 vCPUs (AMD EPYC).", "Our DFT code, r²SCAN DFPT Γ-point phonons, permittivity and Born charges with their ground state (12 atoms, 48 k-points, further k-points of its own for the field's response): 18 s on 16 vCPUs (AMD EPYC).", "pydefect, finite-size charge corrections, 21 runs: 2 to 3 s each on 4 vCPUs, summing to 53 s.", "Its runs, timed or not, include those on the perfect crystal, and the semilocal search for the defect's structures."]}}